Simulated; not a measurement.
{"formula": "SrCO3", "space_group": "Pnma", "property": "phonon spectrum", "method": {"name": "harmonic phonons by finite displacements in r²SCAN", "program": "The DFT code for the forces and phonopy 4.13 for the interpolation, with our own scripts for the force constants and sums", "known_error": "In our tests of r²SCAN on insulators without moments, the highest optical frequency at Γ, without any longitudinal shift, was typically 1.3% from the measured one (91 crystals) and the entropy at 298 K 1.2% (62), with nine in ten within about 6 and 4%, but one soft polar mode was 30% too low."}, "notes": ["The force constants are from frozen waves at 8 distinct wavevectors, on a superlattice that is at least 10 Å across.", "The LO–TO splitting is from Born charges and ε∞ found by perturbation theory with r²SCAN.", "The optical frequencies at Γ are without the shift of the longitudinal modes.", "The sums over the modes are given whether or not the crystal survives to each temperature, and leave out anharmonicity and thermal expansion.", "An instability between the calculated wavevectors could be missed, as could a weak one to a uniform strain.", "The Debye temperature is that of a Debye spectrum with the same mean frequency, and can lie far from the usual one, which rests on the sound waves.", "The dispersion's lines are in the reciprocal axes of the conventional cell, and run from Γ up to the wave that doubles the primitive cell. A point with * is interpolated, which is least sure for the lowest branches, and can make a real mode imaginary. At ζ = 0 the longitudinal modes have their shift for that direction.", "Wavevectors q are in the reciprocal axes of the conventional cell.", "The remaining notes are on the crystal's structure and ground state.", "The gap in r²SCAN is typically 20 to 30% too narrow, by our tests."], "structure": {"cell": {"a": 5.987, "b": 5.114, "c": 8.434}, "sites": [["Sr", "4c", 0.2434, 0.25, 0.0837], ["C", "4c", 0.087, 0.25, 0.7416], ["O", "4c", 0.0963, 0.25, 0.5894], ["O", "8d", 0.0876, 0.0321, 0.8183]], "relaxed_in": "r²SCAN", "starting_structure": "a measured one from the Crystallography Open Database"}, "values": {"has_imaginary_modes": false, "highest_frequency_cm-1": 1568, "optical_frequencies_at_gamma_cm-1": [101, 103, 103, 105, 115, 128, 131, 140, 150, 151, 161, 169, 171, 175, 176, 178, 181, 182, 184, 184, 184, 188, 196, 200, 218, 219, 236, 239, 248, 251, 262, 263, 264, 693, 694, 696, 698, 699, 703, 708, 711, 848, 849, 889, 890, 1081, 1083, 1083, 1084, 1403, 1421, 1447, 1449, 1449, 1458, 1459, 1558], "highest_longitudinal_frequency_at_gamma_cm-1": 1568, "frequencies_at_zone_boundary_cm-1": {"q = (0, 0, 1/2)": [59, 59, 60, 60, 102, 102, 119, 119, 125, 125, 142, 142, 150, 150, 164, 164, 170, 170, 180, 180, 188, 188, 190, 190, 197, 197, 201, 201, 245, 245, 249, 249, 263, 263, 284, 284, 693, 693, 698, 698, 704, 704, 707, 707, 849, 849, 890, 890, 1082, 1082, 1083, 1083, 1410, 1410, 1448, 1448, 1456, 1456, 1563, 1563], "q = (1/2, 0, 0)": [72, 72, 75, 75, 97, 97, 103, 103, 118, 118, 156, 156, 166, 166, 174, 174, 176, 176, 184, 184, 193, 193, 198, 198, 205, 205, 210, 210, 222, 222, 236, 236, 257, 257, 275, 275, 694, 694, 697, 697, 700, 700, 710, 710, 872, 872, 877, 877, 1082, 1082, 1083, 1083, 1425, 1425, 1440, 1440, 1450, 1450, 1500, 1500], "q = (1/2, 0, 1/2)": [73, 73, 86, 86, 87, 87, 91, 91, 138, 138, 143, 143, 162, 162, 176, 176, 182, 182, 186, 186, 189, 189, 193, 193, 213, 213, 215, 215, 223, 223, 229, 229, 264, 264, 265, 265, 695, 695, 696, 696, 704, 704, 706, 706, 874, 874, 874, 874, 1082, 1082, 1083, 1083, 1425, 1425, 1440, 1440, 1478, 1478, 1487, 1487], "q = (0, 1/2, 0)": [82, 82, 101, 101, 119, 119, 128, 128, 128, 128, 144, 144, 161, 161, 166, 166, 172, 172, 177, 177, 181, 181, 213, 213, 219, 219, 226, 226, 239, 239, 244, 244, 264, 264, 265, 265, 698, 698, 702, 702, 704, 704, 705, 705, 848, 848, 889, 889, 1077, 1077, 1080, 1080, 1429, 1429, 1432, 1432, 1488, 1488, 1535, 1535], "q = (1/2, 1/2, 1/2)": [90, 90, 90, 90, 104, 104, 104, 104, 161, 161, 161, 161, 171, 171, 171, 171, 182, 182, 182, 182, 198, 198, 198, 198, 223, 223, 223, 223, 236, 236, 236, 236, 254, 254, 254, 254, 698, 698, 698, 698, 706, 706, 706, 706, 872, 872, 872, 872, 1079, 1079, 1079, 1079, 1445, 1445, 1445, 1445, 1487, 1487, 1487, 1487], "q = (0, 1/2, 1/2)": [92, 92, 92, 92, 97, 97, 118, 118, 127, 127, 153, 153, 164, 164, 173, 173, 173, 173, 175, 175, 190, 190, 203, 203, 227, 227, 227, 227, 232, 232, 255, 255, 255, 255, 268, 268, 696, 696, 702, 702, 704, 704, 708, 708, 848, 848, 889, 889, 1077, 1077, 1080, 1080, 1429, 1429, 1440, 1440, 1458, 1458, 1552, 1552], "q = (1/2, 1/2, 0)": [94, 94, 94, 94, 121, 121, 121, 121, 147, 147, 147, 147, 175, 175, 175, 175, 177, 177, 177, 177, 203, 203, 203, 203, 222, 222, 222, 222, 236, 236, 236, 236, 253, 253, 253, 253, 700, 700, 700, 700, 705, 705, 705, 705, 872, 872, 872, 872, 1079, 1079, 1079, 1079, 1456, 1456, 1456, 1456, 1477, 1477, 1477, 1477]}, "dispersion_cm-1": {"(ζ, 0, 0)": {"ζ = 0": [0, 0, 0, 101, 103, 103, 105, 115, 128, 131, 140, 150, 151, 161, 169, 175, 176, 178, 181, 182, 182, 184, 184, 187, 196, 200, 218, 219, 236, 239, 248, 251, 262, 263, 264, 280, 693, 694, 696, 698, 699, 703, 708, 711, 849, 863, 889, 890, 1081, 1083, 1083, 1084, 1403, 1421, 1447, 1449, 1449, 1458, 1459, 1558], "ζ = 1/4*": [37, 42, 62, 94, 94, 101, 103, 104, 120, 143, 148, 156, 159, 162, 170, 172, 175, 180, 182, 182, 184, 189, 190, 191, 196, 200, 216, 221, 229, 230, 242, 250, 251, 264, 268, 279, 693, 695, 696, 698, 699, 702, 709, 710, 856, 867, 885, 886, 1082, 1083, 1083, 1084, 1409, 1427, 1442, 1446, 1454, 1455, 1464, 1540], "ζ = 1/2": [72, 72, 75, 75, 97, 97, 103, 103, 118, 118, 156, 156, 166, 166, 174, 174, 176, 176, 184, 184, 193, 193, 198, 198, 205, 205, 210, 210, 222, 222, 236, 236, 257, 257, 275, 275, 694, 694, 697, 697, 700, 700, 710, 710, 872, 872, 877, 877, 1082, 1082, 1083, 1083, 1425, 1425, 1440, 1440, 1450, 1450, 1500, 1500]}, "(0, ζ, 0)": {"ζ = 0": [0, 0, 0, 101, 103, 103, 105, 115, 128, 131, 147, 150, 151, 161, 169, 171, 175, 176, 179, 181, 182, 184, 184, 184, 188, 196, 218, 219, 236, 239, 248, 251, 262, 263, 264, 296, 693, 694, 698, 698, 699, 703, 708, 711, 848, 849, 889, 890, 1081, 1083, 1083, 1084, 1403, 1421, 1447, 1449, 1458, 1459, 1558, 1558], "ζ = 1/4*": [44, 55, 96, 105, 106, 108, 123, 126, 127, 130, 148, 149, 156, 157, 162, 168, 171, 173, 178, 183, 185, 186, 198, 199, 207, 210, 219, 221, 230, 235, 245, 255, 257, 260, 266, 287, 697, 697, 699, 700, 702, 702, 706, 706, 848, 849, 889, 890, 1078, 1081, 1081, 1082, 1415, 1427, 1435, 1442, 1463, 1494, 1532, 1554], "ζ = 1/2": [82, 82, 101, 101, 119, 119, 128, 128, 128, 128, 144, 144, 161, 161, 166, 166, 172, 172, 177, 177, 181, 181, 213, 213, 219, 219, 226, 226, 239, 239, 244, 244, 264, 264, 265, 265, 698, 698, 702, 702, 704, 704, 705, 705, 848, 848, 889, 889, 1077, 1077, 1080, 1080, 1429, 1429, 1432, 1432, 1488, 1488, 1535, 1535]}, "(0, 0, ζ)": {"ζ = 0": [0, 0, 0, 101, 103, 103, 105, 115, 128, 131, 140, 150, 151, 161, 169, 171, 175, 178, 181, 182, 184, 184, 184, 188, 188, 196, 200, 218, 236, 239, 248, 251, 262, 263, 264, 302, 693, 694, 696, 698, 699, 705, 708, 711, 848, 849, 889, 890, 1081, 1083, 1083, 1084, 1403, 1421, 1447, 1449, 1449, 1459, 1558, 1568], "ζ = 1/4*": [30, 31, 53, 84, 85, 114, 116, 117, 125, 137, 141, 145, 153, 158, 164, 166, 168, 174, 181, 182, 184, 184, 188, 189, 191, 197, 200, 212, 241, 241, 249, 257, 257, 264, 268, 297, 693, 694, 697, 699, 699, 705, 707, 709, 848, 849, 889, 890, 1081, 1082, 1083, 1084, 1405, 1417, 1447, 1448, 1452, 1458, 1560, 1567], "ζ = 1/2": [59, 59, 60, 60, 102, 102, 119, 119, 125, 125, 142, 142, 150, 150, 164, 164, 170, 170, 180, 180, 188, 188, 190, 190, 197, 197, 201, 201, 245, 245, 249, 249, 263, 263, 284, 284, 693, 693, 698, 698, 704, 704, 707, 707, 849, 849, 890, 890, 1082, 1082, 1083, 1083, 1410, 1410, 1448, 1448, 1456, 1456, 1563, 1563]}}, "density_of_states": {"bin_width_cm-1": 100, "percent_of_modes": [7, 31, 22, 0, 0, 0, 6, 7, 7, 0, 7, 0, 0, 0, 11, 2]}, "mean_frequency_cm-1": 525, "mean_frequency_by_element_cm-1": {"Sr": 136, "C": 1011, "O": 492}, "debye_temperature_of_the_mean_frequency_K": 1007, "widest_gap_cm-1": 391, "branch_groups": [{"branches": 36, "range_cm-1": [0, 302], "kinetic_energy_percent": {"O": 60, "Sr": 33}}, {"branches": 8, "range_cm-1": [693, 711], "kinetic_energy_percent": {"O": 93}}, {"branches": 4, "range_cm-1": [848, 890], "kinetic_energy_percent": {"C": 79, "O": 21}}, {"branches": 4, "range_cm-1": [1077, 1084], "kinetic_energy_percent": {"O": 100}}, {"branches": 8, "range_cm-1": [1403, 1568], "kinetic_energy_percent": {"C": 73, "O": 27}}], "zero_point_energy_meV_per_atom": 97.6, "vibrational_free_energy_meV_per_atom": {"50 K": 97, "100 K": 96, "200 K": 85, "298 K": 68, "600 K": -15, "1000 K": -175}, "vibrational_entropy_J_per_K_mol_atoms": {"50 K": 1.4, "100 K": 5.6, "200 K": 13.6, "298 K": 19.6, "600 K": 32.6, "1000 K": 43.8}, "isochoric_heat_capacity_J_per_K_mol_atoms": {"50 K": 3.4, "100 K": 9.0, "200 K": 13.7, "298 K": 16.2, "600 K": 20.8, "1000 K": 23.1}, "isochoric_specific_heat_at_298_K_J_per_g_K": 0.55, "mean_on_site_force_constant_N_per_m": {"Sr": 112, "C": 900, "O": 381}, "rms_displacement_along_one_axis_at_298_K_Å": {"Sr": 0.087, "C": 0.086, "O": 0.106}, "rms_displacement_along_one_axis_at_0_K_Å": {"Sr": 0.041, "C": 0.052, "O": 0.063}, "rms_displacement_by_axis_at_298_K_Å": {"Sr": {"a": 0.093, "b": 0.084, "c": 0.085}, "C": {"a": 0.087, "b": 0.083, "c": 0.089}, "O": {"a": 0.121, "b": 0.095, "c": 0.099}}}, "measured": ["The measured heat capacity is 17.3 J/(K·mol of atoms), at 298.15 K, by calorimetry (Gurevich, Geochemistry International, 2001).", "The measured standard entropy is 20 J/(K·mol of atoms), at 298.15 K, from the measured heat capacity (Gurevich, Geochemistry International, 2001).", "The measured highest Raman-active phonon that isn't an LO mode is 1546 cm⁻¹, by Raman spectroscopy, on a natural single crystal (Martens et al., American Mineralogist, 2004).", "A measured heat capacity is at constant pressure, and so tends to lie above one at constant volume. It also includes any share of the spins and of the conduction electrons.", "A measured entropy includes any share of the spins and of the conduction electrons, and what expansion adds, which a value at a fixed volume leaves out.", "A measured frequency includes anharmonicity, which a harmonic one leaves out, and a mode that the measurement doesn't see can lie higher.", "Measured: heat capacity 16.3 J/(K·mol of atoms) (298 K).", "Measured: heat capacity 81.4 J/(mol K) (298 K).", "Measured: heat capacity 81.4 J/(mol K) (298.15 K, evaluated compilation).", "Measured: standard entropy 97.07 J/(mol K) (strontianite, 298.15 K).", "Measured: standard entropy 97.1 J/(mol K) (orthorhombic, 298 K).", "Measured: standard entropy 97.1 J/(mol K), or 19.4 J/(K·mol of atoms) (orthorhombic, 298 K)."], "ground_state": {"method": "r²SCAN", "program": "dft", "energy_above_hull_meV_per_atom": 0, "magnetic_order": "none"}, "notes_on_the_results": {"notes": ["The zone's boundary is listed only where a wave doubles the cell. The softest mode there has 64% of its kinetic energy on Sr and 30% on O, and moves the atoms mostly along a."]}, "run_times": {"this_property": ["r²SCAN single point (20 atoms, 64 k-points): 14 s on 4 vCPUs (AMD EPYC).", "r²SCAN single point, 78 runs: from 8 s (20 atoms, 64 k-points) to 22 s (40 atoms, 32 k-points) on 16 vCPUs (AMD EPYC), summing to 21 min.", "r²SCAN DFPT permittivity and Born charges with their ground state (20 atoms, 36 k-points, further k-points of its own for the field's response): 14 s on 16 vCPUs (AMD EPYC).", "phonopy, phonon spectrum and thermal properties from given force constants (20 atoms): 4 s on 4 vCPUs (AMD EPYC).", "phonopy, phonon density of states from given force constants (20 atoms): 2 s on 4 vCPUs (AMD EPYC).", "phonopy, phonon dispersion from given force constants (20 atoms): 2 s on 4 vCPUs (AMD EPYC).", "Together these used 5.7 vCPU-hours."]}}